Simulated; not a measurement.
{"material": "Re(0001) on La₂SiO₅(−101) (X1 oxyorthosilicate structure)", "family": "metal films on oxides and halides", "design": {"metal": "Re(0001)", "substrate": "La2SiO5(-101)"}, "interface": "Re(0001) on La₂SiO₅(−101) (X1 oxyorthosilicate structure)", "metal_structure": "hcp", "model": "A clean film on a clean face, at 0 K. It is strained to a common cell with at least six of its atoms to a layer, and never to a smaller one or a multiple of that, even where the two lattices match, so it usually meets the face at many different sites. The work of adhesion is the work to part them, or twice the metal's surface energy if that is less. The contact angle follows from it by the Young–Dupré equation.", "method": "r²SCAN+rVV10 with PAW at 450 eV, in the DFT code. The learned potential PET-MAD searched for the face's reconstruction and the film's placing, and DFT relaxed the lowest that it found, with the ceramic's lower half held and the film's outer layers rigid. There is no dipole correction. Each material's crystal and surface energy, and an insulator's band edges, were calculated once beforehand, and aren't among this design's timed runs.", "check_against_measurements": {"summary": "The work of adhesion was compared with published wetting, mostly read at second hand (Harding 1970, Ogino 1973, Li 1992, Gladkikh 2015, and others). Nearly all is of liquid drops, whose works were divided by 0.78, the median ratio of the liquids' measured tensions to the calculated surface energies. On 46 pairs, changes were 0.73 J/m² off, against 0.84 for predicting none, but changes of substrate alone were no better than predicting none, and Fe, Co and Ni on silica came out about 1 J/m² too low. So the least change is supported only for a change of metal. A single contact angle, fitted to all pairs, does better, at 0.60. Pairs that reacted in the laboratory were left out, though some are allowed here, such as Ti on MgO. The angle was not scored, and the height and the barrier are unchecked. Three pairs that were found later, on Y₂O₃ and BaTiO₃, were missed by 0.4 to 0.6 J/m², and leave those figures nearly as they are. Only 16 of the listed crystals were compared, so the rest are unchecked, as are films of Sb, Bi and compounds.", "properties": {"work of adhesion": {"bar": "missed, with an error in a change of 0.73 J/m² where at most 0.45 was allowed, and 73% of signs right where 80% were needed", "least_change_taken_as_resolved": "0.8 J/m²"}}, "failed": {"a work of adhesion's change between two substrates": "an error in a change of 0.68 J/m², against a bar of 0.45 and 0.60 for predicting no change"}}, "work_of_adhesion_J_per_m2": 1.22, "work_to_part_J_per_m2": 1.22, "work_to_part_before_sides_relax_J_per_m2": 1.84, "work_to_part_by_PET_MAD_J_per_m2": 1.02, "contact_angle_degrees": 128, "metal_surface_energy_J_per_m2": 3.21, "ceramic_surface_energy_mean_of_both_faces_J_per_m2": 0.92, "first_layer_above_highest_ceramic_atom_angstrom": 1.72, "first_layer_to_nearest_ceramic_atom": {"Re–O": {"least_angstrom": 2.14, "mean_angstrom": 2.7}, "Re–La": {"least_angstrom": 2.99, "mean_angstrom": 3.46}, "Re–Si": {"least_angstrom": 3.35, "mean_angstrom": 4.02}}, "in_the_top_angstrom_of_a_cell_of_the_bare_face": "5 O and 2 La", "area_angstrom2": 72.4, "film_principal_strains": [0.0376, -0.0329], "angle_as_laid_between_film_shortest_in_plane_bond_and_face_shortest_repeat_degrees": 18.0, "k_mesh": [4, 3, 1], "electron_barrier_with_HSE06_edges_eV": 2.38, "ceramic_HSE06_gap_on_its_mesh_eV": 6.28, "barrier_range_over_the_middle_atoms_eV": 0.55, "barrier_definition": "The bulk's HSE06 conduction edge, lined up on the electrostatic potential at the slab's middle atoms, less the slab's r²SCAN+rVV10 Fermi level. The range is the span of those atoms' line-ups. That span is between single sites of a thin, relaxed slab, and isn't the mean's error. In 173 test designs the innermost atoms alone moved the mean by at most about 0.25 eV.", "bulk_HSE06_and_r2SCAN_edges_seconds_on_16_CPUs": 377, "crystals": ["La₂SiO₅ is indexed in P21/c, with a = 9.288 Å, b = 7.463 Å, c = 7.031 Å, β = 108.5°, as DFT relaxed it. It started from the Materials Project's entry mp-5152, which PET-MAD relaxed first."], "structure_relaxed_by_PET_MAD": {"cell_angstrom": [[0.0, 7.463, 0.0], [-9.705, 0.0, 0.0], [0.0, 0.0, 31.307]], "elements": ["O", "O", "O", "O", "O", "La", "La", "Si", "Si", "La", "La", "O", "O", "O", "O", "O", "O", "O", "O", "O", "O", "La", "La", "Si", "Si", "La", "La", "O", "O", "O", "O", "O", "O", "O", "O", "O", "O", "La", "La", "Si", "Si", "La", "La", "O", "O", "O", "O", "O", "O", "O", "O", "O", "O", "La", "La", "Si", "Si", "La", "La", "O", "O", "O", "O", "O", "Re", "Re", "Re", "Re", "Re", "Re", "Re", "Re", "Re", "Re", "Re", "Re", "Re", "Re", "Re", "Re", "Re", "Re", "Re", "Re", "Re", "Re", "Re", "Re", "Re", "Re", "Re", "Re", "Re", "Re", "Re", "Re", "Re", "Re", "Re", "Re", "Re", "Re", "Re", "Re", "Re", "Re", "Re", "Re"], "positions_angstrom": [[-1.15, 0.616, 5.5], [-4.599, 3.894, 5.762], [-7.136, 2.738, 5.928], [-2.465, 5.598, 6.047], [-7.154, 6.542, 6.165], [-2.511, 2.685, 6.361], [-8.574, 0.905, 6.425], [-1.699, 6.926, 6.542], [-5.698, 3.066, 6.633], [-8.412, 4.7, 6.858], [-4.842, 6.151, 6.825], [-0.263, 2.878, 7.126], [-4.922, 1.775, 7.206], [-0.341, 6.518, 7.402], [-2.771, 0.322, 7.454], [-6.142, 4.211, 7.765], [-2.663, 3.203, 8.635], [-6.057, 7.144, 8.937], [-8.469, 0.986, 8.927], [-3.936, 5.603, 9.116], [-8.627, 4.664, 9.195], [-3.975, 1.092, 9.443], [-0.358, 2.798, 9.576], [-3.194, 4.318, 9.734], [-7.126, 0.577, 9.789], [-0.274, 6.537, 9.946], [-6.35, 4.889, 10.086], [-1.666, 0.945, 10.34], [-6.379, 1.868, 10.385], [-1.83, 4.703, 10.556], [-4.241, 3.455, 10.637], [-7.688, 6.955, 10.896], [-4.149, 0.551, 11.911], [-7.552, 4.027, 12.127], [-0.203, 2.686, 12.146], [-5.422, 5.653, 12.415], [-0.433, 6.5, 12.376], [-5.41, 2.599, 12.713], [-1.813, 0.931, 12.761], [-4.64, 6.91, 13.03], [-8.597, 3.141, 13.011], [-1.773, 4.639, 13.096], [-7.866, 6.354, 13.229], [-3.156, 2.782, 13.592], [-7.781, 1.926, 13.685], [-3.245, 6.487, 13.788], [-5.588, 0.296, 14.064], [-9.25, 4.22, 14.067], [-5.5, 3.17, 15.132], [-9.015, 7.243, 15.154], [-1.705, 1.06, 15.391], [-7.059, 5.468, 15.351], [-1.953, 4.624, 15.588], [-6.96, 1.177, 16.029], [-3.255, 2.826, 16.061], [-6.16, 4.359, 16.061], [-0.349, 0.543, 16.132], [-3.17, 6.51, 16.338], [-9.332, 4.746, 16.414], [-4.759, 1.146, 17.577], [-9.195, 1.691, 16.868], [-4.906, 5.024, 16.838], [-7.182, 3.456, 16.96], [-0.891, 6.764, 17.047], [-6.204, 8.106, 19.111], [-5.216, 5.387, 19.091], [-4.422, 10.151, 19.182], [-8.848, 8.85, 19.106], [-7.901, 6.153, 19.231], [-7.117, 10.922, 19.117], [-11.457, 9.556, 19.24], [-10.622, 6.793, 19.168], [-9.739, 11.557, 19.302], [-13.265, 7.558, 19.203], [-12.343, 4.712, 19.236], [-7.313, 9.305, 21.249], [-6.412, 6.571, 21.301], [-5.561, 11.35, 21.259], [-9.938, 9.945, 21.354], [-9.088, 7.28, 21.29], [-8.166, 4.54, 21.369], [-12.613, 10.637, 21.34], [-11.725, 7.923, 21.332], [-10.845, 5.247, 21.373], [-4.681, 8.618, 21.354], [-13.503, 5.9, 21.318], [-6.161, 8.158, 23.582], [-5.279, 5.444, 23.582], [-4.396, 10.193, 23.582], [-8.808, 8.836, 23.582], [-7.925, 6.122, 23.582], [-7.043, 10.872, 23.582], [-11.454, 9.515, 23.582], [-10.572, 6.801, 23.582], [-9.69, 11.55, 23.582], [-13.219, 7.479, 23.582], [-12.337, 4.766, 23.582], [-7.337, 9.288, 25.807], [-6.455, 6.575, 25.807], [-5.573, 11.324, 25.807], [-9.984, 9.967, 25.807], [-9.102, 7.253, 25.807], [-8.219, 4.539, 25.807], [-12.631, 10.645, 25.807], [-11.748, 7.932, 25.807], [-10.866, 5.218, 25.807], [-4.69, 8.61, 25.807], [-13.513, 5.896, 25.807]]}, "structure_relaxed_by_DFT": {"cell_angstrom": [[0.0, 7.463, 0.0], [-9.705, 0.0, 0.0], [0.0, 0.0, 31.307]], "elements": ["O", "O", "O", "O", "O", "La", "La", "Si", "Si", "La", "La", "O", "O", "O", "O", "O", "O", "O", "O", "O", "O", "La", "La", "Si", "Si", "La", "La", "O", "O", "O", "O", "O", "O", "O", "O", "O", "O", "La", "La", "Si", "Si", "La", "La", "O", "O", "O", "O", "O", "O", "O", "O", "O", "O", "La", "La", "Si", "Si", "La", "La", "O", "O", "O", "O", "O", "Re", "Re", "Re", "Re", "Re", "Re", "Re", "Re", "Re", "Re", "Re", "Re", "Re", "Re", "Re", "Re", "Re", "Re", "Re", "Re", "Re", "Re", "Re", "Re", "Re", "Re", "Re", "Re", "Re", "Re", "Re", "Re", "Re", "Re", "Re", "Re", "Re", "Re", "Re", "Re", "Re", "Re", "Re", "Re"], "positions_angstrom": [[-1.15, 0.616, 5.5], [-4.599, 3.894, 5.762], [-7.136, 2.738, 5.928], [-2.465, 5.598, 6.047], [-7.154, 6.542, 6.165], [-2.511, 2.685, 6.361], [-8.574, 0.905, 6.425], [-1.699, 6.926, 6.542], [-5.698, 3.066, 6.633], [-8.412, 4.7, 6.858], [-4.842, 6.151, 6.825], [-0.263, 2.878, 7.126], [-4.922, 1.775, 7.206], [-0.341, 6.518, 7.402], [-2.771, 0.322, 7.454], [-6.142, 4.211, 7.765], [-2.663, 3.203, 8.635], [-6.057, 7.144, 8.937], [-8.469, 0.986, 8.927], [-3.936, 5.603, 9.116], [-8.627, 4.664, 9.195], [-3.975, 1.092, 9.443], [-0.358, 2.798, 9.576], [-3.194, 4.318, 9.734], [-7.126, 0.577, 9.789], [-0.274, 6.537, 9.946], [-6.35, 4.889, 10.086], [-1.666, 0.945, 10.34], [-6.379, 1.868, 10.385], [-1.83, 4.703, 10.556], [-4.241, 3.455, 10.637], [-7.688, 6.955, 10.896], [-4.139, 0.519, 11.878], [-7.543, 4.019, 12.104], [-0.21, 2.688, 12.128], [-5.433, 5.633, 12.406], [-0.43, 6.497, 12.362], [-5.415, 2.566, 12.68], [-1.811, 0.92, 12.754], [-4.629, 6.885, 13.009], [-8.582, 3.115, 12.982], [-1.741, 4.629, 13.109], [-7.839, 6.342, 13.233], [-3.144, 2.78, 13.558], [-7.766, 1.872, 13.602], [-3.233, 6.466, 13.767], [-5.564, 0.289, 14.043], [-9.204, 4.183, 14.072], [-5.535, 3.172, 15.045], [-9.002, 7.248, 15.112], [-1.705, 1.061, 15.351], [-7.012, 5.529, 15.382], [-1.946, 4.628, 15.576], [-6.945, 1.185, 15.995], [-3.282, 2.827, 16.004], [-6.133, 4.358, 16.019], [-0.336, 0.554, 16.081], [-3.165, 6.54, 16.319], [-9.313, 4.743, 16.408], [-4.743, 1.143, 17.468], [-9.202, 1.719, 16.816], [-4.812, 4.907, 16.788], [-7.161, 3.469, 16.931], [-0.865, 6.779, 17.012], [-6.181, 8.105, 19.083], [-5.204, 5.361, 19.113], [-4.424, 10.14, 19.202], [-8.836, 8.844, 19.128], [-7.866, 6.167, 19.243], [-7.096, 10.912, 19.113], [-11.458, 9.558, 19.237], [-10.593, 6.797, 19.15], [-9.725, 11.55, 19.295], [-13.239, 7.519, 19.21], [-12.322, 4.72, 19.254], [-7.31, 9.292, 21.238], [-6.418, 6.567, 21.269], [-5.559, 11.332, 21.26], [-9.952, 9.944, 21.316], [-9.08, 7.27, 21.286], [-8.162, 4.517, 21.32], [-12.602, 10.639, 21.32], [-11.72, 7.905, 21.295], [-10.834, 5.244, 21.323], [-4.681, 8.613, 21.279], [-13.502, 5.886, 21.29], [-6.187, 8.158, 23.578], [-5.305, 5.444, 23.578], [-4.422, 10.193, 23.578], [-8.834, 8.836, 23.578], [-7.951, 6.123, 23.578], [-7.069, 10.872, 23.578], [-11.48, 9.515, 23.578], [-10.598, 6.801, 23.578], [-9.716, 11.55, 23.578], [-13.245, 7.48, 23.578], [-12.363, 4.766, 23.578], [-7.363, 9.289, 25.803], [-6.481, 6.575, 25.803], [-5.599, 11.324, 25.803], [-10.01, 9.967, 25.803], [-9.128, 7.253, 25.803], [-8.245, 4.54, 25.803], [-12.657, 10.646, 25.803], [-11.774, 7.932, 25.803], [-10.892, 5.218, 25.803], [-4.716, 8.61, 25.803], [-13.539, 5.896, 25.803]]}, "notes_on_the_results": {"warnings": ["The ceramic's highest atom, from which the height is taken, is one O that stands 0.24 Å higher than the top of the bare face. It needn't have risen alone."]}, "run_times": ["search of a film's placings with PET-MAD (108 atoms): 116 s on 16 vCPUs (AMD EPYC).", "r²SCAN+rVV10 relaxation of a slab, 5 runs (44 to 108 atoms): 48 to 418 s each on 16 vCPUs (AMD EPYC, Intel Xeon).", "r²SCAN+rVV10 levels of a slab (108 atoms): 78 s on 16 vCPUs (AMD EPYC)."]}